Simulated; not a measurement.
{"formula": "KCd4As3", "space_group": "R-3m", "property": "surface energy and work function", "of": {"face": "(1 0 -1 1)", "termination": "half a plane of K, with Cd at 0.77 Å beneath it as cut"}, "method": {"name": "r²SCAN+rVV10 on a slab", "program": "dft", "known_error": "In our r²SCAN tests, work functions were 0.2 eV too low on average and up to 0.7 (37 faces of 16 crystals), and five elements' mean surface energies within 21% of measurement; compounds' are untested."}, "notes": ["The surface stress is rough: in our test on one face of a metal, it went from 0.8 to 1.9 N/m with the mesh and the thickness.", "The cut leaves half of one plane on each side, and a face that ends in a whole plane can have very different values.", "The cut breaks 7.5 Cd–As (2.65 to 2.83 Å), 5.6 K–As (3.37 Å) and 3.7 Cd–Cd (3.30 Å) bonds per nm², for the two new faces together.", "The slab is bare and stoichiometric. A learned potential (PET-OMat) chose its cut and starting positions, from which r²SCAN+rVV10 relaxed it. A reconstruction may have been missed, and no other thickness was tried."], "caution": "Some of these results are doubtful; see the notes after them.", "structure": {"cell": {"a": 4.474, "c": 35.752}, "sites": [["K", "3a", 0, 0, 0], ["Cd", "6c", 0, 0, 0.1987], ["Cd", "6c", 0, 0, 0.4107], ["As", "3b", 0, 0, 0.5], ["As", "6c", 0, 0, 0.2728]], "relaxed_in": "r²SCAN+rVV10", "starting_structure": "a measured one from the Crystallography Open Database", "slab": {"atoms": 48, "thickness_A": 11.6, "surface_cell": {"a": 8.95, "b": 12.19, "gamma": 100.6}}}, "values": {"surface_energy_J_per_m2": 0.56, "work_function_eV": null, "tensile_surface_stress_averaged_over_directions_N_per_m": 0.0, "outer_atoms_move_out_from_slab_middle_A": {"K": 0.2}}, "ground_state": {"method": "r²SCAN+rVV10", "program": "dft", "energy_above_hull_meV_per_atom": 0, "magnetic_order": "none"}, "notes_on_the_results": {"notes": ["The crystal has next to no gap, but the slab has one of 0.30 eV, and its Fermi level is taken at the middle of that. So its levels are unreliable, and aren't given as values.", "The remaining notes are on the crystal's structure and ground state.", "Learned potentials relaxed some other structures of this formula and put them higher, and DFT didn't calculate them, so one may still be lower.", "The ground state's bands, in r²SCAN+rVV10, touch or overlap only slightly, and that functional can close a real gap."]}, "run_times": {"this_property": ["The learned potential PET-OMat, first guess at the structure, which DFT may not use (8 atoms): 8 s on 4 vCPUs (AMD EPYC).", "The learned potential PET-OMat, screening and relaxations of candidate slabs, 3 runs (at most 112 atoms): from 27 s (1 face) to 4.0 min (14 faces) on 16 vCPUs (Intel Xeon), summing to 5.6 min.", "r²SCAN+rVV10 relaxation in a fixed cell, 3 runs (cell with vacuum): from 21 s (16 atoms, 45 k-points, 4 steps) to 2.5 min (48 atoms, 15 k-points, 6 steps) on 16 vCPUs (Intel Xeon), summing to 3.9 min.", "r²SCAN+rVV10 single point, 6 runs: from 19 s (16 atoms, 91 k-points, cell with vacuum) to 2.4 min (48 atoms, 35 k-points, cell with vacuum) on 16 vCPUs, summing to 7.4 min.", "r²SCAN+rVV10 single point with band energies, 2 runs (cell with vacuum): 95 s (24 atoms, 65 k-points, bands at 21 k-points) and 4.0 min (48 atoms, 35 k-points, bands at 17 k-points) on 16 vCPUs (Intel Xeon).", "Together these used 6.0 vCPU-hours.", "These runs were for 3 cuts of its faces together."]}}